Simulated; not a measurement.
{"formula": "LaCo5Si3", "space_group": "Cmcm", "property": "altermagnetism and spin splitting", "method": {"name": "r²SCAN", "program": "dft", "known_error": "Its classing of a given order agreed with a second analysis for all 137 antiferromagnets in our tests, so it is as sure as the calculated order and structure."}, "notes": ["In the calculated order, spins are parallel out to 2.33 Å, and opposed in half of the Co1–Co3 pairs at 2.57 Å and in half of the Co2–Co3 pairs at 2.74 Å. An element's sites are numbered as they come in the structure. The real crystal's pattern can be another.", "The remaining notes are on the crystal's structure and ground state.", "r²SCAN puts the magnetic metals Cr, Fe and Co too low in energy beside many of their compounds, so one that has been made can seem unstable, most of all where that element is among its competing phases.", "r²SCAN can give a metal moments that are too large, or that the real one lacks, and can choose the wrong order."], "caution": "The crystal's structure or ground state is in some doubt; see the notes after the results.", "values": {"is_altermagnet": false, "largest_spin_moment_within_a_sphere_μB": 1.54, "best_other_order_less_best_altermagnet_meV_per_magnetic_atom": -56}, "structure": {"cell": {"a": 3.83, "b": 11.834, "c": 11.156}, "sites": [["La", "4c", 0, 0.1802, 0.25], ["Co", "4a", 0, 0, 0], ["Co", "8f", 0, 0.1882, 0.5603], ["Co", "8f", 0, 0.4562, 0.1469], ["Si", "4c", 0, 0.8974, 0.25], ["Si", "8f", 0, 0.375, 0.5367]], "relaxed_in": "r²SCAN", "starting_structure": "a calculated one from the Alexandria database"}, "ground_state": {"method": "r²SCAN", "program": "dft", "energy_above_hull_meV_per_atom": 20, "magnetic_order": "antiferromagnetic"}, "notes_on_the_results": {"notes": ["It isn't an altermagnet, since a translation takes one spin's atoms to the other's, which makes the two spins' bands the same at every k-point. Of the orders that were searched, the best altermagnet lies 56 meV per Co higher. That compares the best order of each sort on the structure and k-points of the search's rougher runs, and so leaves out what each gains by relaxing.", "The remaining notes are on the crystal's structure and ground state.", "In its magnetic order, a distortion strains the crystal by up to 0.9% and shifts atoms by up to 0.01 Å, which is averaged out in the structure that is given."]}}